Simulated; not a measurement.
{"formula": "SrTe", "space_group": "Fm-3m", "property": "relaxed structure and ground state", "method": {"name": "vdW-DF2", "program": "VASP 6.6.1", "in_general": "The crystal is relaxed with density functional theory in VASP, a plane-wave PAW code, using vdW-DF2, a nonlocal van der Waals functional, with spin. DFT starts from a learned potential's guess (PET-MAD or PET-OMat) where that lies near the starting structure, and from the starting structure too where the guess goes far. A few collinear magnetic orders are tried wherever a moment survives, and the relaxation keeps the starting symmetry unless such an order lowers it. All this is at 0 K, for perfectly ordered crystals, without zero-point energy, spin–orbit coupling or a Hubbard U. VASP gives the energies, forces and stresses, and our own optimiser moves the atoms and the cell, with the stress corrected for the finite cutoff.", "caveats": ["Spin–orbit coupling, which is left out, may narrow this gap. In our tests on 257 tellurides, pooled over methods from PBE and r²SCAN to hybrids and G₀W₀, it took 0.2 eV off the gap in the median, and up to 0.6."]}, "structure": {"cell": {"a": 6.847}, "sites": [["Sr", "4a", 0, 0, 0], ["Te", "4b", 0.5, 0.5, 0.5]], "relaxed_in": "vdW-DF2", "starting_structure": "a calculated one from the Materials Project", "before_relaxation": {"space_group": "Fm-3m", "cell": {"a": 6.712}, "sites": [["Sr", "4a", 0, 0, 0], ["Te", "4b", 0.5, 0.5, 0.5]]}}, "values": {"volume_Å3_per_atom": 40.12, "density_g_per_cm3": 4.45, "formation_energy_eV_per_atom": -1.867, "band_gap_eV": 1.95, "least_direct_gap_eV": 2.56, "magnetic_order": "none"}, "notes_on_the_results": {"notes": ["Relaxed SrTe: space group Fm-3m, 2 atoms in the primitive cell, 40.12 Å³ per atom, 4.45 g/cm³", "Neighbours: Sr has 6 Te at 3.42 Å [SrTe₆ octahedron]. Te has 6 Sr at 3.42 Å.", "Formation energy: −1.867 eV per atom, from fcc Sr (space group Fm-3m) and trigonal Te (space group P3_121).", "Magnetism: no moments survive from a start with parallel spins.", "Band gap (vdW-DF2): 1.95 eV, indirect, from Γ to X. The least direct gap is 2.56 eV, at Γ. Spin–orbit coupling, which is left out, may narrow this gap. In our tests on 257 tellurides, pooled over methods from PBE and r²SCAN to hybrids and G₀W₀, it took 0.2 eV off the gap in the median, and up to 0.6."]}, "run_times": {"this_calculation": ["VASP, vdW-DF2 single point (2 atoms, 4×4×4 k-mesh, spin-polarised, light settings): 12 s on 16 vCPUs (Intel Xeon).", "The learned potential PET-OMat, finite-difference Hessian to precondition DFT's relaxation, 2 runs (2 atoms): 9 to 11 s each on 4 vCPUs (AMD EPYC).", "VASP, vdW-DF2 relaxation, 2 runs (2 atoms, 3 steps): 39 s (4×4×4 k-mesh) and 42 s (6×6×6 k-mesh) on 16 vCPUs (Intel Xeon).", "VASP, vdW-DF2 single point with band energies (2 atoms, 5×5×5 k-mesh, bands at 65 k-points): 27 s on 16 vCPUs (Intel Xeon).", "Together these used 33 vCPU-minutes."]}}